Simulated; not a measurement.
{"formula": "Sr4Hf3ZrO12", "space_group": "P-1", "property": "vacancy", "of": {"defect": "Sr vacancy", "site": ["Sr", "2i", 0.4941, 0.9727, 0.2493], "charge": 0}, "method": {"name": "r²SCAN supercell, relaxed in a fixed cell", "program": "dft", "known_error": "In 25 pure metals the vacancy's energy was 0.3 eV from the measured one on average and up to 1.1 eV off, and five vacancies other than O's in compounds with a gap were 0.2 to 1.1 eV too low; no alloy or metallic compound was checked, and of magnetic compounds only two oxides, whose O vacancies were 0.3 and 0.9 eV too high."}, "notes": ["It is in a supercell of 80 atoms that repeats every 11.5 Å.", "In the compound the chemical potential of Sr is at most its element's, and wherever it is lower, the vacancy costs less by as much.", "Only the neutral defect was calculated, though in a crystal with a gap a charged one may cost less.", "An element's sites are numbered in the order in which the structure lists them.", "The values leave out spin–orbit coupling.", "The remaining notes are on the crystal's structure and ground state.", "The gap in r²SCAN is typically 20 to 30% too narrow, by our tests."], "caution": "Some of these results are doubtful; see the notes after them.", "values": {"formation_energy_with_its_atom_put_in_its_element_eV": 9.81, "the_same_with_no_atom_moved_eV": 10.74, "element_as": "fcc Sr (space group Fm-3m, ferromagnetic in r²SCAN, unlike the real metal; the moments lower that metal by about 8 meV per Sr atom)", "change_of_net_moment_muB": 2.0}, "structure": {"cell": {"a": 5.775, "b": 5.808, "c": 8.176, "alpha": 89.99, "beta": 89.99, "gamma": 90}, "sites": [["Sr", "2i", 0.0059, 0.4725, 0.2493], ["Sr", "2i", 0.4941, 0.9727, 0.2493], ["Hf", "1a", 0, 0, 0], ["Hf", "1b", 0, 0, 0.5], ["Hf", "1e", 0.5, 0.5, 0], ["Zr", "1h", 0.5, 0.5, 0.5], ["O", "2i", 0.0701, 0.9843, 0.7501], ["O", "2i", 0.2139, 0.716, 0.4629], ["O", "2i", 0.2184, 0.7185, 0.0368], ["O", "2i", 0.2816, 0.2184, 0.0371], ["O", "2i", 0.284, 0.2142, 0.4627], ["O", "2i", 0.4291, 0.4836, 0.7511]], "relaxed_in": "r²SCAN", "starting_structure": "a guess, made by putting other elements into another crystal's structure, and relaxing or resizing it with learned potentials"}, "ground_state": {"method": "r²SCAN", "program": "dft", "energy_above_hull_meV_per_atom": 0, "magnetic_order": "none"}, "notes_on_the_results": {"notes": ["Of the sites that DFT relaxed, the cheapest is Sr2.", "Relaxing moves the nearest atoms: 8 O by 0.17 Å outwards on average.", "The crystal's gap in r²SCAN is 4.61 eV, and the vacancy leaves 2.0 empty states about 0.2 eV above the valence band.", "Many real oxides, nitrides and halides trap a hole on one or two anions beside a cation's vacancy, and a functional without exact exchange tends to spread it. So such a vacancy's empty levels may lie much deeper in the gap, and nothing here shows that it is a shallow acceptor.", "A learned potential (PET-OMat) gave DFT its first guesses, and found no other low minimum by pushing the atoms around this vacancy. Eight further starting structures for DFT had a new bond between two of the vacancy's anions. Those gave no clearly lower form. Also relaxed: Sr1 from its first guess, 0.02 eV higher (its largest move is O's 0.25 Å); Sr2 from a starting structure with bonded anions, 0.21 eV higher (its largest move is O's 2.02 Å and its shortest new contact is O–O at 1.49 Å); Sr2 from a starting structure with bonded anions, 0.40 eV higher (its largest move is O's 1.22 Å and its shortest new contact is O–O at 1.51 Å); Sr1 from a starting structure with bonded anions, 0.41 eV higher; Sr2 from a starting structure with bonded anions, 0.48 eV higher; Sr1 from a starting structure with bonded anions, 0.51 eV higher; Sr1 from a starting structure with bonded anions, 0.69 eV higher; Sr2 from a starting structure with bonded anions, 0.74 eV higher."]}, "run_times": {"this_property": ["The learned potential PET-OMat, relaxations of a supercell with a vacancy (79 atoms, 2 defect positions): 91 s on 16 vCPUs (AMD EPYC).", "r²SCAN relaxation in a fixed cell, 13 runs (8 k-points): from 37 s (80 atoms, 5 steps) to 3.8 min (79 atoms, spin-polarised, 16 steps) on 16 vCPUs, summing to 20 min.", "r²SCAN single point, 28 runs: from 15 s (20 atoms, 108 k-points) to 3.1 min (79 atoms, 3×3×3 k-mesh, spin-polarised) on 16 vCPUs (AMD EPYC), summing to 31 min.", "r²SCAN single point (20 atoms, 32 k-points): 16 s on 4 vCPUs (AMD EPYC).", "Together these used 14 vCPU-hours.", "Its runs, timed or not, include those on the perfect crystal, but not any shared ones behind its element's energy."]}}